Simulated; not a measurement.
{"formula": "CoZn15", "space_group": "P-6m2", "property": "phonon-limited electrical resistivity", "method": {"name": "An attempt at harmonic phonons and their coupling to the electrons by linear response in r²SCAN, without spin–orbit coupling, and then at the Boltzmann equation, whose result our own script scales to the converged plasma energy", "program": "dft", "known_error": "In our tests it gave 0.35 to 1.6 times the measured resistivities of 37 compounds, and typically 0.85 times."}, "notes": ["The remaining notes are on the crystal's structure and ground state.", "r²SCAN puts the magnetic metals Cr, Fe and Co too low in energy beside many of their compounds, so one that has been made can seem unstable, most of all where that element is among its competing phases.", "r²SCAN can give a metal moments that are too large, or that the real one lacks, and can choose the wrong order."], "caution": "Some of these results are doubtful; see the notes after them.", "values": {"resistivity_300K_microohm_cm": null}, "structure": {"cell": {"a": 5.44, "c": 8.536}, "sites": [["Co", "1a", 0, 0, 0], ["Zn", "1b", 0, 0, 0.5], ["Zn", "2h", "1/3", "2/3", 0.2553], ["Zn", "3j", 0.4977, 0.5023, 0], ["Zn", "3k", 0.5022, 0.4978, 0.5], ["Zn", "6n", 0.8364, 0.1636, 0.2432]], "relaxed_in": "r²SCAN", "starting_structure": "a calculated one from the Alexandria database"}, "ground_state": {"method": "r²SCAN", "program": "dft", "energy_above_hull_meV_per_atom": 35, "magnetic_order": "ferromagnetic", "kind_of_order_is_decided_in_this_method": false}, "notes_on_the_results": {"notes": ["No value is given. The ground state has moments, which a run in PBEsol didn't keep, and this calculation is of the crystal without them.", "The run's numbers follow all the same. They may be far off.", "The DFT code relaxed the crystal again in r²SCAN, where its volume is 0.5% smaller. Linear response gave its harmonic phonons and their coupling to the electrons, on a mesh that stands for a supercell 16 Å wide. The electrons' smearing of 0.4 eV, with which the phonons were calculated, can hide a weak charge-density wave. For the sums over the Fermi surface, the phonons and their coupling were interpolated onto a much denser mesh.", "By the Boltzmann equation, phonons give a perfect crystal 10.2 μΩ cm at 300 K, as the inverse of its mean conductivity. It is 10.3 in the plane of a and b, and 10.1 along c.", "Carriers, in r²SCAN: a plasma energy of 5.63 eV, 0.25 states per eV per atom at the Fermi level, and a root mean square speed of 0.82 × 10⁶ m/s. The plasma energy is a root mean square over directions. It is 5.65 in the plane of a and b, and 5.60 along c.", "Scattering: λ = 0.27, and λ_tr = 0.28 with each collision counted by how much it turns the current. Half of λ_tr comes from phonons under 14.9 meV. The lifetime, by Drude's formula, is 15.1 fs.", "In μΩ cm, the resistivity is 1207 λ_tr over the square of the plasma energy in eV, times 0.97 for how fully 300 K excites the phonons, and times 0.99 for the rest: the current favours the states that scatter least, and the bands change within kT of the Fermi level. With only the temperature and the phonons' excitation changed, as in Ziman's formula, it rises by 0.356% per K at 300 K, and falls to 1.74 μΩ cm at 77 K, where that formula errs high. Half of the resistivity at 77 K comes from phonons under 13.3 meV.", "The mean free path, weighted by the current, is 14.3 nm. A square wire 8 nm wide along a, the best of three directions at right angles, would have 21.9 μΩ cm, if its walls scatter every electron diffusely. Wires in other directions may differ: in our two tests on cubic metals, they gave up to 7% more in NiAl, and about twice as much in ReO₃.", "By Drude's formula, the resistivity is scaled from the plasma energy on the Fermi surface's mesh to the converged one. The mean free path isn't scaled, and its change with the mesh isn't given. With an eighth of the points on the mesh for the Fermi surface, the resistivity comes out 3% lower, and changes by up to 5% along single directions, and the wire's differs by 2%. The full mesh's density of states is within 3% of the converged one. The phonons' own mesh wasn't refined. At q = (0.5, 0, 0) and q = (0.5, 0, 0.5) in the reciprocal axes of the cell that is given, where a distortion would double the primitive cell, the phonons are merely interpolated, so an instability there could be missed.", "The remaining notes are on the crystal's structure and ground state.", "The magnetic order is undecided, since the lowest states are too close to rank with confidence."]}, "run_times": {"this_property": ["r²SCAN single point, 2 runs (16 atoms): 16 s (75 k-points) and 57 s (486 k-points) on 4 vCPUs (Intel Xeon).", "r²SCAN relaxation (16 atoms, 245 k-points, 5 steps): 8 s on 16 vCPUs (AMD EPYC).", "r²SCAN DFPT electron–phonon coupling with its ground state, Boltzmann resistivity and Eliashberg equations (16 atoms, 144 k-points, 18-point q-mesh, 3,888-point fine k- and q-mesh): 37 min on 60 vCPUs (Intel Xeon).", "Together these used 38 vCPU-hours."]}}